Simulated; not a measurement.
{"formula": "C12H13ClN2O", "space_group": "Pmn2_1", "property": "orbital make-up of the electronic states", "method": {"name": "r²SCAN+rVV10, with Löwdin's projections of the states", "program": "our DFT code", "known_error": "In our tests on 61 crystals, our DFT code and VASP agreed within 0.05 eV on a centre and 1 point on a share nine times in ten, but another choice of orbitals often changes a share by 10 to 60% of itself, and typically moves a centre by 0.1 eV, or by 0.3 for an early metal's d and 0.7 for a metal's p."}, "notes": ["Our DFT code projects the states on free atoms' orbitals, made orthogonal by Löwdin's method, and our own script averages over energy, so counts and shares are approximate.", "A shell's centre is the mean energy of the middle 80% of its filled states, over all its element's atoms, and its marks are the means around their 10% and 90% points. Its count includes its share of the bonds, so a formally empty shell has one too.", "Energies are from the valence-band top, and states are counted down to −12 eV. A shell may have gaps between its marks, so its centre is a mean and needn't be a level. Weight in a distant band can pull a mark far out, and the centre too.", "The shares of the highest filled and the lowest empty state are means over any states that are degenerate with them. Those within 0.3 eV can differ, since a flatter band nearby can outweigh that state.", "The rest of the states lies in shells that aren't named, such as most elements' outer s, or in no orbital, as between the atoms.", "The remaining notes are on the crystal's structure and ground state.", "In a crystal of molecules, the gap in r²SCAN+rVV10 was typically 35 to 45% narrower than by G₀W₀ in our tests."], "caution": "Some of these results are doubtful; see the notes after them.", "structure": {"cell": {"a": 6.587, "b": 12.255, "c": 7.109}, "sites": [["C", "2a", 0, 0.0066, -0.0552], ["C", "2a", 0, 0.3646, 0.3614], ["C", "2a", 0, 0.4815, 0.3094], ["C", "2a", 0, 0.5666, 0.4368], ["C", "2a", 0, 0.6078, 0.0508], ["C", "2a", 0, 0.6733, 0.3718], ["C", "2a", 0, 0.7684, 0.5], ["C", "2a", 0, 0.8014, 0.1062], ["C", "4b", 0.1826, 0.9546, -0.0146], ["C", "4b", 0.1839, 0.8514, 0.0665], ["H", "2a", 0, 0.088, 0.8845], ["H", "2a", 0, 0.3554, 0.5139], ["H", "2a", 0, 0.4403, 0.0259], ["H", "2a", 0, 0.5511, 0.5866], ["H", "2a", 0, 0.7413, 0.6455], ["H", "4b", 0.1351, 0.8177, 0.4735], ["H", "4b", 0.1333, 0.3247, 0.301], ["H", "4b", 0.1763, 0.1904, 0.6021], ["H", "4b", 0.1748, 0.0055, 0.4531], ["O", "2a", 0, 0.6251, 0.8822], ["N", "2a", 0, 0.5048, 0.1247], ["N", "2a", 0, 0.6921, 0.1838], ["Cl", "2a", 0, 0.3125, 0.8606]], "relaxed_in": "r²SCAN+rVV10", "starting_structure": "a measured one from the Crystallography Open Database"}, "values": {"filled_shells": {"C 2p": {"electrons_per_atom": 2.7, "centre_eV": -4.8, "lower_mark_eV": -9.2, "upper_mark_eV": -1.1}, "H 1s": {"electrons_per_atom": 0.7, "centre_eV": -5.4, "lower_mark_eV": -9.8, "upper_mark_eV": -3.0}, "O 2p": {"electrons_per_atom": 4.6, "centre_eV": -3.29, "lower_mark_eV": -6.5, "upper_mark_eV": -1.0}, "N 2p": {"electrons_per_atom": 3.5, "centre_eV": -6.43, "lower_mark_eV": -11.1, "upper_mark_eV": -1.6}, "Cl 3p": {"electrons_per_atom": 5.7, "centre_eV": -0.3, "lower_mark_eV": -0.9, "upper_mark_eV": -0.1}}, "shares_within_0.3_eV_of_the_valence_band_top_percent": {"Cl 3p": 88, "C 2p": 7, "N 2p": 2, "O 2p": 1, "H 1s": 1, "the rest": 1}, "shares_within_0.3_eV_of_the_conduction_band_bottom_percent": {"C 2p": 64, "N 2p": 22, "H 1s": 9, "Cl 3p": 1, "the rest": 3}, "shares_of_the_highest_filled_state_percent": {"Cl 3p": 89, "C 2p": 8, "N 2p": 2, "the rest": 1}, "shares_of_the_lowest_empty_state_percent": {"C 2p": 65, "N 2p": 22, "H 1s": 9, "Cl 3p": 1, "the rest": 4}}, "ground_state": {"method": "r²SCAN+rVV10", "program": "our DFT code", "energy_above_hull_meV_per_atom": 173, "magnetic_order": "none"}, "notes_on_the_results": {"notes": ["What a shell has below the lowest energy that is counted, as in the 2s bands of N, O and F, is left out, so its count can be short. That limit may run through a band here, so the marks and centres of N 2p may depend on it.", "The remaining notes are on the crystal's structure and ground state.", "The crystal's relaxation moved far from the starting structure.", "Its volume ends 6% smaller than in the measured structure from which it began. The calculation leaves out thermal and zero-point expansion."]}, "run_times": {"this_property": ["Our DFT code, r²SCAN+rVV10 single point with density of states (58 atoms, 48 k-points, 360-point k-mesh for the density of states): 2.8 min on 16 vCPUs (Intel Xeon)."]}}